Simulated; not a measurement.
{"formula": "BaVO2(SeO3)F", "space_group": "Pbca", "property": "electric field gradients and quadrupole couplings", "method": {"name": "r²SCAN", "program": "dft", "known_error": "In our tests on 74 crystals, 83 quadrupole couplings of various elements lay typically 10% from the measured ones, and within 25% four times in five, though small ones can be far off."}, "notes": ["The gradients are for atoms at rest. Vzz is the tensor's principal value of largest size. A coupling is the size of eQVzz/h, for the isotope's tabulated quadrupole moment Q (Stone, IAEA, INDC(NDS)-0833, 2021). A site's number counts its element's sites in the structure's order.", "The remaining notes are on the crystal's structure and ground state.", "In our tests on thirteen oxides of pentavalent V, the gap in r²SCAN was from 13% narrower than the measured one to 30% wider, and more often wider."], "structure": {"cell": {"a": 8.394, "b": 13.133, "c": 10.134}, "sites": [["Ba", "8c", 0.1344, 0.187, 0.2324], ["V", "8c", 0.074, 0.5961, 0.9482], ["Se", "8c", 0.1748, 0.5805, 0.544], ["O", "8c", 0.0385, 0.0152, 0.3764], ["O", "8c", 0.129, 0.6026, 0.3878], ["O", "8c", 0.1451, 0.1467, 0.559], ["O", "8c", 0.1484, 0.6694, 0.8339], ["O", "8c", 0.2365, 0.046, 0.042], ["F", "8c", 0.0938, 0.7028, 0.0914]], "relaxed_in": "r²SCAN", "starting_structure": "a measured one from the Crystallography Open Database"}, "values": {"sites": {"Ba": {"Vzz_1e21_V_per_m2": -9.57, "asymmetry": 0.43, "isotope": "137Ba", "quadrupole_coupling_size_MHz": 54.6, "highest_NQR_line_MHz": 28.1}, "V": {"Vzz_1e21_V_per_m2": -6.83, "asymmetry": 0.66, "Vzz_axis": "at 52° to its shortest bond (to O)", "isotope": "51V", "quadrupole_coupling_size_MHz": 8.59, "highest_NQR_line_MHz": 1.76}, "Se": {"Vzz_1e21_V_per_m2": -37.6, "asymmetry": 0.33}, "O1": {"Vzz_1e21_V_per_m2": 3.57, "asymmetry": 0.23, "isotope": "17O", "quadrupole_coupling_size_MHz": 2.21, "highest_NQR_line_MHz": 0.656}, "O2": {"Vzz_1e21_V_per_m2": 13.6, "asymmetry": 0.09, "isotope": "17O", "quadrupole_coupling_size_MHz": 8.42, "highest_NQR_line_MHz": 2.52}, "O3": {"Vzz_1e21_V_per_m2": 13.8, "asymmetry": 0.34, "isotope": "17O", "quadrupole_coupling_size_MHz": 8.55, "highest_NQR_line_MHz": 2.51}, "O4": {"Vzz_1e21_V_per_m2": 3.55, "asymmetry": 0.52, "isotope": "17O", "quadrupole_coupling_size_MHz": 2.2, "highest_NQR_line_MHz": 0.63}, "O5": {"Vzz_1e21_V_per_m2": 13.2, "asymmetry": 0.36, "isotope": "17O", "quadrupole_coupling_size_MHz": 8.16, "highest_NQR_line_MHz": 2.39}, "F": {"Vzz_1e21_V_per_m2": 5.45, "asymmetry": 0.19}}}, "ground_state": {"method": "r²SCAN", "program": "dft", "energy_above_hull_meV_per_atom": 0, "magnetic_order": "none"}, "notes_on_the_results": {"notes": ["By Löwdin's projections, V's d orbitals hold 3.22 electrons, and dxy + dx²−y² − (dxz + dyz)/2 − dz² is −0.18, with z along the axis of Vzz. These counts move charge from anions to cations, so they compare only between sites with like neighbours, and to about 0.03 electron. A positive imbalance makes Vzz more positive, but uneven p orbitals, which aren't counted, often outweigh it."]}, "run_times": {"this_property": ["r²SCAN single point with electric field gradients (72 atoms, 36 k-points): 39 s on 16 vCPUs (AMD EPYC).", "r²SCAN single point (72 atoms, 36 k-points): 73 s on 16 vCPUs (AMD EPYC).", "Together these used 30 vCPU-minutes."]}}